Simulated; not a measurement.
{"material": "amorphous HfAl₂O₅", "defect": "Sn in place of Hf", "method": "These results are calculated by density functional theory, in the hybrid HSE06 unless a key names another functional. The film is modelled by 6 periodic cells, with no surface, which were chosen from 8 for a low energy and a wide gap. First the learned potential PET-MAD-S 1.6 quenched them from the melt at about 70 K/ps, with springs to keep hot anions from pairing. r²SCAN then aged each by keeping whichever of over 100 local disturbances lowered it, and r²SCAN+rVV10 relaxed it to zero stress. Plain r²SCAN then relaxed its atoms once more. Each site is a random Hf atom of a cell. The film only relaxes about the defect, and isn't melted or annealed with it, so an impurity that was there during growth may be bonded otherwise. Our plane-wave PAW DFT code relaxed each charge at fixed volume and spin, first in r²SCAN (500 eV) from distorted starts and from the neighbouring charges' structures, and then in HSE06 (450 eV) from the best of those, at the k-point (¼, ¼, ¼), with Γ too for the band edges. Spin–orbit coupling and zero-point motion are left out. Charged cells have Kumagai and Oba's correction, and vertical levels that of Gake et al., both in our own code, with the film's dielectric constants from perturbation theory in r²SCAN, at Γ in one to three of its cells.", "known_error": "In our tests, mostly on vacancies, H and main-group guests in oxides and nitrides, a site's thermodynamic level in HSE06 moved by 0.05 eV in VASP at the same structures (root mean square), by 0.2 in a cell four times as large, and by 0.2 with 60% more starts, which moved a mean of six sites by 0.1. Most hardly moved, and a few by 1 eV or more. Those starts moved HSE06's vertical levels by 0.4 eV, and formation energies in both HSE06 and r²SCAN by 0.2, apart from two sites in Si₃N₄. Where we compared them, HSE06's gaps of such cells lay from about 1.5 eV under measured ones (SiO₂ and AlN) to about 1 over (Nb₂O₅), so whether a level near an edge is in a real film's gap isn't settled.", "check_against_measurements": "In HSE06, eleven vertical levels in amorphous oxides were 0.9 eV from measured absorption, photoemission and detrapping energies (root mean square), which misses our bar of 0.6, though an absorption also has the attraction that these leave out. The error in a change was 1.2 eV, against 2.1 for predicting none. HSE06's thermodynamic levels in two silicate glasses failed against redox potentials in melts: under 80% of pairs were in order, and changes were worse than predicting none. A melt compensates each charge and these cells don't, and the errors follow the defect's charge, by about 1 eV for each unit.", "definitions": "A level is the Fermi level at which two relaxed charges are equal in energy, whatever barrier lies between them. A vertical level keeps the atoms of its first charge, and has no attraction between electron and hole. Each method's edges are its own highest filled and lowest empty levels of the same cell with nothing added. They can be tail states, and they and the film's own traps can lie on the miscoordinated atoms that a fast quench leaves. U is the level at which a charge gains an electron less that at which it loses one. It is given only at sites where every carrier is on or beside the defect, and the spin on the Sn changes in both steps with no bond between anions made or broken, so its mean needn't be the difference of the mean levels. A carrier counts as spread if under about half of it lies in a sphere of 15 atoms' volume. So small a cell can't hold a shallow, hydrogen-like state. A state with no unpaired electron is spin-restricted. Each method has its own state of each charge, which is the lowest that it found, except that one with a spread carrier has to be 0.7 eV lower to count, and one with a carrier trapped elsewhere 0.5 eV. Charges that weren't tried can be lower, as the film itself can trap further carriers. A bond is any contact within 0.45 Å of the covalent radii's sum that no third atom bridges at over 80°. Formation energies have the Fermi level at the method's own valence edge, and exchange atoms with grey Sn and hcp Hf. They leave out what the glass itself gained, where undoing the defect shows a gain. If the Sn held all the change, its formal valence would be the charge plus 4. An atom's spin or share is that in its Voronoi cell.", "charges_tried": ["+1", "0", "−1", "−2"], "site": "6 of 6", "place_angstrom": [7.17, 10.64, 8.34], "bonds_of_the_Hf_that_was_there_in_r2scan": "O at 2.06, O at 2.07, O at 2.07, O at 2.09, O at 2.17, O at 2.22, O at 2.62 Å", "the_host_cells_atoms_by_number_of_bonds_in_r2scan": {"Al": {"4": 12, "5": 16}, "Hf": {"5": 1, "6": 6, "7": 6, "8": 1}, "O": {"2": 1, "3": 59, "4": 10}}, "structure_before_relaxing_made_from_the_r2scan_host": {"lattice_angstrom": [[10.791, 0.1, -0.042], [0.098, 10.955, 0.252], [-0.041, 0.252, 10.757]], "positions_angstrom": {"Al1": [6.26, 1.24, 0.0], "Al2": [2.2, 8.17, 2.0], "Al3": [8.25, 2.68, 8.55], "Al4": [1.73, 4.39, 8.65], "Al5": [5.03, 7.85, 1.93], "Al6": [6.22, 3.87, 6.17], "Al7": [8.32, 8.06, 10.44], "Al8": [5.21, 2.36, 2.54], "Al9": [2.79, 6.66, 9.93], "Al10": [5.79, 10.55, 2.61], "Al11": [7.37, 8.32, 4.0], "Al12": [9.44, 3.88, 0.47], "Al13": [7.8, 1.38, 5.52], "Al14": [8.97, 5.98, 2.09], "Al15": [10.79, 7.15, 8.44], "Al16": [3.87, 10.4, 11.01], "Al17": [1.21, 5.73, 1.28], "Al18": [8.58, 11.52, 2.58], "Al19": [5.78, 8.23, 9.68], "Al20": [8.44, 5.61, 4.8], "Al21": [10.71, 4.69, 6.47], "Al22": [3.26, 4.06, 3.18], "Al23": [4.01, 8.1, 4.74], "Al24": [6.09, 8.08, 6.47], "Al25": [4.8, 5.66, 8.22], "Al26": [1.66, 9.48, 9.8], "Al27": [0.92, 7.46, 5.62], "Al28": [5.47, 5.59, 3.84], "Hf29": [10.23, 8.89, 2.64], "Hf30": [9.37, 9.44, 5.95], "Hf31": [10.33, 0.57, 7.71], "Hf32": [10.05, 2.88, 3.55], "Hf33": [2.32, 0.38, 2.7], "Hf34": [3.43, 1.25, 8.37], "Hf35": [2.83, 5.14, 5.9], "Hf36": [5.97, 4.76, 0.58], "Hf37": [10.67, 1.09, 0.13], "Hf38": [4.91, 0.54, 5.57], "Hf39": [1.71, 1.91, 5.59], "Hf40": [2.41, 3.09, 0.57], "Hf41": [7.77, 5.65, 8.47], "O42": [0.86, 5.72, 5.5], "O43": [2.72, 6.77, 0.94], "O44": [7.21, 1.45, 9.35], "O45": [5.57, 7.2, 4.8], "O46": [9.09, 5.53, 6.43], "O47": [10.81, 8.14, 6.98], "O48": [5.6, 0.9, 3.52], "O49": [2.68, 7.49, 5.71], "O50": [5.9, 4.79, 9.34], "O51": [7.29, 10.73, 6.12], "O52": [8.58, 4.13, 9.64], "O53": [1.34, 9.62, 2.91], "O54": [8.56, 1.6, 7.09], "O55": [5.67, 6.25, 2.12], "O56": [6.11, 2.66, 1.03], "O57": [10.48, 11.08, 5.95], "O58": [9.45, 4.78, 3.56], "O59": [13.15, 9.38, 0.61], "O60": [-0.23, 8.3, 4.61], "O61": [5.24, 0.49, 7.6], "O62": [3.12, 10.33, 9.27], "O63": [6.23, 6.52, 7.42], "O64": [3.43, 2.3, 2.33], "O65": [1.74, 5.21, 10.32], "O66": [4.63, 0.95, 10.21], "O67": [6.18, 8.89, 2.85], "O68": [10.48, 3.11, 5.49], "O69": [4.88, 9.38, 5.66], "O70": [2.99, 0.43, 4.6], "O71": [7.94, 4.74, 1.31], "O72": [0.72, 7.22, 2.28], "O73": [6.04, 8.93, 8.05], "O74": [3.65, 8.19, 3.02], "O75": [0.9, 1.64, 3.52], "O76": [6.84, 4.92, 4.86], "O77": [8.54, 1.55, 3.9], "O78": [2.66, 2.94, 9.29], "O79": [6.27, 2.23, 5.59], "O80": [9.27, 2.2, 1.54], "O81": [0.21, 5.32, 8.19], "O82": [8.55, 9.76, 3.69], "O83": [9.18, 7.19, 9.13], "O84": [7.08, 11.22, 1.61], "O85": [5.12, 3.91, 3.25], "O86": [10.29, 5.37, 1.04], "O87": [3.62, 1.88, 6.47], "O88": [7.38, 3.86, 7.48], "O89": [9.89, 10.69, 1.68], "O90": [5.02, 8.71, 0.38], "O91": [1.57, 3.71, 6.96], "O92": [3.66, 5.63, 4.08], "O93": [1.4, 7.78, 9.37], "O94": [8.26, 6.88, 3.54], "O95": [2.59, 3.49, 4.71], "O96": [9.1, 9.95, 7.92], "O97": [0.3, 10.55, 9.79], "O98": [7.71, 8.2, 5.74], "O99": [4.42, 7.06, 9.39], "O100": [9.05, 7.74, 1.29], "O101": [0.27, 3.23, 10.95], "O102": [1.8, 1.01, 0.75], "O103": [1.81, 4.34, 2.19], "O104": [6.94, 6.92, 10.24], "O105": [2.96, 5.63, 8.12], "O106": [7.37, 9.47, 10.03], "O107": [9.83, 1.94, 9.12], "O108": [1.49, 0.99, 7.46], "O109": [4.17, 10.64, 2.01], "O110": [4.07, 4.28, 0.65], "O111": [4.7, 4.6, 6.67], "Sn112": [7.17, 10.64, 8.34]}}, "gap_in_hse06_ev": 5.51, "gap_in_r2scan_ev": 4.44, "levels": [{"charges": "+1/0", "above_valence_edge_in_hse06_ev": 0.9, "below_conduction_edge_in_hse06_ev": 4.6, "above_valence_edge_in_r2scan_ev": 0.17, "notes_on_hse06": ["Here a carrier lies mainly on the film's atoms beyond the defect's first neighbours at charge +1, in a trap that the film has anyway or that the defect made."]}, {"charges": "0/−1", "above_valence_edge_in_hse06_ev": 4.54, "below_conduction_edge_in_hse06_ev": 0.97, "above_valence_edge_in_r2scan_ev": 3.7}, {"charges": "−1/−2", "above_valence_edge_in_hse06_ev": 4.03, "below_conduction_edge_in_hse06_ev": 1.48, "above_valence_edge_in_r2scan_ev": 3.31}, {"charges": "0/−2", "above_valence_edge_in_hse06_ev": 4.29, "below_conduction_edge_in_hse06_ev": 1.22, "above_valence_edge_in_r2scan_ev": 3.5}], "vertical_levels": [{"from_charge": "0", "to_charge": "−1", "above_valence_edge_in_hse06_ev": 5.78, "below_conduction_edge_in_hse06_ev": -0.27, "notes_on_hse06": ["Here it lies within the conduction band."]}, {"from_charge": "−1", "to_charge": "0", "above_valence_edge_in_hse06_ev": 2.9, "below_conduction_edge_in_hse06_ev": 2.61}, {"from_charge": "−1", "to_charge": "−2", "above_valence_edge_in_hse06_ev": 5.46, "below_conduction_edge_in_hse06_ev": 0.05}, {"from_charge": "−2", "to_charge": "−1", "above_valence_edge_in_hse06_ev": 2.48, "below_conduction_edge_in_hse06_ev": 3.03}], "u_by_charge_in_hse06_ev": {"−1": -0.51}, "states_in_hse06": [{"charge": "+1", "unpaired_electrons": 1, "carriers": "some trapped elsewhere in the film", "lowest_of_the_charges_tried_at_fermi_levels": "below 0.90 eV", "formation_energy_in_r2scan_ev": 5.87, "correction_included_in_hse06_ev": 0.03, "bonds_of_the_added_Sn": "O at 2.03, O at 2.04, O at 2.05, O at 2.07, O at 2.16, O at 2.19 Å", "atoms_with_most_spin": [{"atom": "O110", "spin": 0.83, "from_the_added_atom_angstrom": 6.6, "bonds": "Hf at 2.13, Hf at 2.18 Å"}, {"atom": "O56", "spin": 0.1, "from_the_added_atom_angstrom": 5.0, "bonds": "Al at 1.78, Al at 1.80, Hf at 2.19 Å"}], "other_minima": [{"uncorrected_energy_over_this_in_hse06_ev": 0.57, "unpaired_electrons": 1, "carriers": "on or beside the defect"}], "unpaired_electrons_tried_in_either_method": [1], "starts": {"HSE06": 3, "r²SCAN": 9}, "largest_force_ev_per_angstrom": 0.021, "relaxed_positions_of_atoms_that_moved_over_0.15_angstrom": {"Hf36": [6.13, 4.88, 0.54], "O54": [8.73, 1.79, 7.01], "O56": [5.97, 2.73, 0.92]}}, {"charge": "0", "unpaired_electrons": 0, "lowest_of_the_charges_tried_at_fermi_levels": "above 0.90 eV and below 4.29 eV", "formation_energy_in_r2scan_ev": 6.04, "bonds_of_the_added_Sn": "O at 2.03, O at 2.04, O at 2.05, O at 2.06, O at 2.15, O at 2.19 Å", "unpaired_electrons_tried_in_either_method": [0], "starts": {"HSE06": 1, "r²SCAN": 8}, "largest_force_ev_per_angstrom": 0.035, "relaxed_positions_of_atoms_that_moved_over_0.15_angstrom": {"O54": [8.76, 1.81, 7.0]}}, {"charge": "−1", "unpaired_electrons": 1, "carriers": "on or beside the defect", "formation_energy_in_r2scan_ev": 9.74, "correction_included_in_hse06_ev": 0.25, "bonds_of_the_added_Sn": "O at 2.08, O at 2.12, O at 2.14, O at 2.21, O at 2.38, O at 2.42 Å", "atoms_with_most_spin": [{"atom": "Sn112", "spin": 0.4}, {"atom": "O44", "spin": 0.13, "from_the_added_atom_angstrom": 2.4, "bonds": "Al at 1.68, Al at 1.74, Sn at 2.42 Å"}], "unpaired_electrons_tried_in_either_method": [1], "starts": {"HSE06": 1, "r²SCAN": 12}, "largest_force_ev_per_angstrom": 0.03, "relaxed_positions_of_atoms_that_moved_over_0.15_angstrom": {"O44": [7.13, 1.71, 9.38], "O54": [8.76, 1.81, 7.0], "O106": [7.31, 9.34, 10.13]}}, {"charge": "−2", "unpaired_electrons": 0, "carriers": "on or beside the defect", "lowest_of_the_charges_tried_at_fermi_levels": "above 4.29 eV", "formation_energy_in_r2scan_ev": 13.05, "correction_included_in_hse06_ev": 0.77, "bonds_of_the_added_Sn": "O at 2.11, O at 2.17, O at 2.32, O at 2.35 Å", "unpaired_electrons_tried_in_either_method": [0, 2], "starts": {"HSE06": 1, "r²SCAN": 19}, "largest_force_ev_per_angstrom": 0.032, "relaxed_positions_of_atoms_that_moved_over_0.15_angstrom": {"Al12": [9.59, 3.94, 0.31], "Al18": [8.46, 11.27, 2.74], "O44": [6.94, 2.2, 9.5], "O45": [5.65, 7.19, 4.67], "O51": [7.5, 10.69, 6.0], "O52": [8.75, 4.28, 9.47], "O54": [8.76, 1.87, 7.0], "O56": [6.1, 2.67, 1.22], "O61": [5.02, 0.33, 7.54], "O80": [9.53, 2.45, 1.47], "O85": [5.06, 3.83, 3.44], "O96": [9.29, 9.86, 7.94], "O101": [0.38, 3.26, 10.6], "O106": [7.32, 9.26, 10.29], "O107": [9.57, 1.79, 9.26], "Sn112": [7.18, 10.65, 8.62]}}]}